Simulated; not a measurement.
{"formula": "MgNi6Zn6", "space_group": "Immm", "property": "relaxed structure and formation energy", "method": {"name": "r²SCAN", "program": "dft", "known_error": "On alloys and other crystals with few anions or none in our tests, it missed measured formation enthalpies by 0.05 eV per atom and volumes by 1.5% on average. Its competing phases and elements may have used any of our builds. Put on one zero, their energies agreed within 0.13 meV per atom in nine of ten, but about one magnetic run in fifty ended in another state."}, "notes": ["A learned potential took the relaxation's first steps, and DFT finished it. No distortion of lower symmetry was looked for, except any that an order of spins or orbitals brings, so the crystal may be unstable against one.", "The hull is built from a list of measured and predicted phases of these elements, in the same method. Most of those were relaxed by a learned potential and then loosely by DFT, which in a few left the potential's cell as it was.", "In our tests the cohesive energies of 22 transition metals missed by 0.4 eV per atom on average, and a compound carries its elements' errors in proportion.", "The states at the Fermi level are averaged over about 0.1 eV.", "A label such as Ni1 counts that element's sites, in the structure's order.", "The formation energy is relative to hcp Mg, ferromagnetic fcc Ni and hcp Zn.", "Our list of phases has no other structure of this formula, so none was compared."], "structure": {"cell": {"a": 4.881, "b": 8.072, "c": 8.433}, "sites": [["Mg", "2a", 0, 0, 0], ["Ni", "4h", 0, 0.2654, 0.5], ["Ni", "8k", 0.25, 0.25, 0.25], ["Zn", "4g", 0, 0.3327, 0], ["Zn", "4i", 0, 0, 0.3458], ["Zn", "4j", 0.5, 0, 0.1878]], "relaxed_in": "r²SCAN", "before_relaxation": {"source": "a calculated one from the Alexandria database", "space_group": "Immm", "cell": {"a": 4.935, "b": 8.206, "c": 8.567}, "sites": [["Mg", "2a", 0, 0, 0], ["Ni", "4h", 0, 0.2644, 0.5], ["Ni", "8k", 0.25, 0.25, 0.25], ["Zn", "4g", 0, 0.3327, 0], ["Zn", "4i", 0, 0, 0.3452], ["Zn", "4j", 0.5, 0, 0.1849]]}}, "values": {"formation_energy_eV_per_atom": -0.172, "energy_above_hull_meV_per_atom": 82, "cohesive_energy_eV_per_atom": 3.13, "band_gap_eV": 0.0, "states_at_fermi_level_per_eV_per_atom": 0.5, "unenhanced_sommerfeld_coefficient_mJ_per_K2_per_mol_of_atoms": 1.19, "density_g_per_cm3": 7.68, "volume_Å3_per_atom": 12.78, "magnetic_order": "none", "dimensions_of_bonding": 3, "is_polar": false, "nearest_neighbours_Å": {"Ni–Zn": 2.42, "Ni–Ni": 2.44, "Mg–Zn": 2.69}, "neighbours": {"Mg": "8 Zn (2 at 2.69, 4 at 2.91 and 2 at 2.92 Å) and 12 Ni (4 at 3.09 and 8 at 3.16 Å)", "Ni1": "4 Ni at 2.44 Å, 6 Zn (2 at 2.47, 2 at 2.51 and 2 at 2.57 Å) and 2 Mg at 3.09 Å [distorted icosahedron]", "Ni2": "6 Zn (2 at 2.42, 2 at 2.49 and 2 at 2.53 Å), 4 Ni at 2.44 Å and 2 Mg at 3.16 Å [distorted icosahedron]", "Zn1": "6 Ni (4 at 2.53 and 2 at 2.57 Å), 1 Mg at 2.69 Å and 7 Zn (1 at 2.70, 2 at 2.96 and 4 at 3.08 Å)", "Zn2": "6 Ni (4 at 2.49 and 2 at 2.51 Å), 7 Zn (1 at 2.60, 2 at 2.78 and 4 at 3.08 Å) and 1 Mg at 2.92 Å", "Zn3": "6 Ni (4 at 2.42 and 2 at 2.47 Å), 4 Zn (2 at 2.78 and 2 at 2.96 Å) and 2 Mg at 2.91 Å"}, "lowest_mixture_of_other_formulas": [{"formula": "NiZn", "space_group": "P4/mmm", "share_of_atoms": 0.769, "formation_energy_eV_per_atom": -0.254, "structure_is_from": "the Materials Project"}, {"formula": "MgNiZn", "space_group": "Imma", "share_of_atoms": 0.231, "formation_energy_eV_per_atom": -0.257, "structure_is_by_analogy": true}], "energy_above_that_mixture_meV_per_atom": 82}, "notes_on_the_results": {"notes": ["No lower state came from starting with parallel or opposed spins."]}, "run_times": {"relaxation_and_ground_state": ["The learned potential PET-OMat, first guess at the structure, which DFT may not use (13 atoms): 9 s on 4 vCPUs (AMD EPYC).", "r²SCAN single point, 6 runs (13 atoms): from 13 s (180 k-points, light settings) to 29 s (72 k-points, spin-polarised) on 4 vCPUs (Intel Xeon), summing to 2.3 min.", "r²SCAN single point, 5 runs: from 6 s (13 atoms, 540 k-points) to 42 s (13 atoms, 180 k-points, spin-polarised, light settings) on 16 vCPUs, summing to 1.8 min.", "r²SCAN relaxation, 2 runs (13 atoms): 13 s (256 k-points, 5 steps) and 28 s (540 k-points, 4 steps) on 16 vCPUs (Intel Xeon).", "r²SCAN single point with band energies (13 atoms, 288 k-points, bands at 228 k-points): 39 s on 16 vCPUs (Intel Xeon).", "Together these used 60 vCPU-minutes."]}}